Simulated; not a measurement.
{"formula": "MnTiF6", "space_group": "R-3", "property": "relaxed structure and formation energy", "method": {"name": "r²SCAN+U (U = 1.7 eV on Mn and 1.4 eV on Ti)", "program": "dft", "known_error": "On oxides and halides with a U in our tests, it missed measured formation enthalpies by 0.03 eV per atom and volumes by 1% on average. Its competing phases and elements may have used any of our builds. Put on one zero, their energies agreed within 0.13 meV per atom in nine of ten, but about one magnetic run in fifty ended in another state."}, "notes": ["A learned potential took the relaxation's first steps, and DFT finished it. No distortion of lower symmetry was looked for, except any that an order of spins or orbitals brings, so the crystal may be unstable against one.", "The hull is built from a list of measured and predicted phases of these elements, in the same method. Most of those were relaxed by a learned potential and then loosely by DFT, which in a few left the potential's cell as it was.", "The energies of the metals with a U, and of O₂, F₂ and Cl₂, each have a shift that is fitted to measured formation enthalpies.", "In our tests on fluorides of Cr and Co, the method favoured the metal's higher valence by about 0.2 eV per metal atom, which bears on the energy above the hull.", "The formation energy is relative to Mn's fitted energy, Ti's fitted energy and F₂'s fitted energy.", "Its gap is called direct or indirect in the zone of the magnetic cell, which is twice as large as the crystal's primitive cell and folds its bands.", "In our tests on five chlorides and bromides, the gap in r²SCAN with a U was up to 1.5 eV too narrow. We have tested no fluoride, whose gap may be several eV too narrow.", "r²SCAN+U can choose the wrong magnetic order, or give one to a crystal that really has none."], "values": {"formation_energy_eV_per_atom": -3.412, "energy_above_hull_meV_per_atom": 0, "band_gap_eV": 2.78, "gap_is_direct": true, "least_direct_gap_eV": 2.78, "density_g_per_cm3": 3.21, "volume_Å3_per_atom": 14.01, "magnetic_order": "antiferromagnetic", "kind_of_order_is_decided_in_this_method": true, "net_moment_μB_per_formula_unit": 0.0, "dimensions_of_bonding": 3, "is_polar": false, "nearest_neighbours_Å": {"Ti–F": 1.88, "Mn–F": 2.1}, "neighbours": {"Mn": "6 F at 2.10 Å [MnF₆ octahedron]", "Ti": "6 F at 1.88 Å [TiF₆ octahedron]", "F": "1 Ti at 1.88 Å and 1 Mn at 2.10 Å (Ti–F–Mn 148°)"}, "shortest_distances_of_other_pairs_Å": {"Mn–Ti": 3.83}, "lowest_mixture_of_other_formulas": [{"formula": "TiF4", "space_group": "Pnma", "share_of_atoms": 0.625, "formation_energy_eV_per_atom": -3.579, "structure_is_from": "the Materials Project"}, {"formula": "MnF2", "space_group": "P4_2/mnm", "share_of_atoms": 0.375, "formation_energy_eV_per_atom": -2.953, "structure_is_from": "the Materials Project"}], "energy_above_that_mixture_meV_per_atom": -68}, "measured": ["Measured on MnTiF6 (VF3 type, R-3c): density 3.09 g/cm³ (powder, X-ray density)."], "structure": {"cell": {"a": 5.291, "c": 13.864}, "sites": [["Mn", "3a", 0, 0, 0], ["Ti", "3b", 0, 0, 0.5], ["F", "18f", 0.0209, 0.4083, 0.245]], "relaxed_in": "r²SCAN+U (U = 1.7 eV on Mn and 1.4 eV on Ti)", "before_relaxation": {"source": "a calculated one, made by putting other elements into a structure from the Materials Project or the Crystallography Open Database and relaxing it with the learned potential PET-OMat", "space_group": "R-3", "cell": {"a": 5.65, "c": 13.916}, "sites": [["Mn", "3a", 0, 0, 0], ["Ti", "3b", 0, 0, 0.5], ["F", "18f", 0.0198, 0.48, 0.2452]]}}, "notes_on_the_results": {"notes": ["Through its 6 F, Mn shares corners with 6 Ti. Through its 6 F, Ti shares corners with 6 Mn.", "Another structure of this formula, one built by analogy with a form of MnHfF₆, in space group Fm-3m, lies 5 meV per atom above the crystal, which counts as a tie, and its volume is about 12% larger.", "The relaxed crystal is itself among the listed phases, one from our own calculations.", "Occupations of the d shells' natural orbitals, out of 1 for each spin, with U = 1.7 eV on Mn and 1.4 eV on Ti: Mn, majority 1.00 × 3, 0.98 × 2 and minority 0.07 × 2, 0.02 × 3; Ti, 0.25 × 2, 0.15 × 3 in both spins."]}, "run_times": {"relaxation_and_ground_state": ["r²SCAN+U single point, 7 runs (spin-polarised): from 4 s (8 atoms, 4×4×4 k-mesh, light settings) to 12 s (8 atoms, 392 k-points) on 4 vCPUs, summing to 59 s.", "r²SCAN+U single point (16 atoms, 196 k-points, spin-polarised): 11 s on 16 vCPUs (Intel Xeon).", "r²SCAN+U relaxation (8 atoms, 4×4×4 k-mesh, spin-polarised, 8 steps): 13 s on 4 vCPUs (Intel Xeon 6975P-C).", "r²SCAN+U single point with band energies, 2 runs (16 atoms, 196 k-points, spin-polarised): 15 s (bands at 48 k-points) and 22 s (bands at 14 k-points) on 16 vCPUs.", "Together these used 18 vCPU-minutes."]}}